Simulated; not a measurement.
{"formula": "BaAgBi", "space_group": "P6_3/mmc", "property": "Bader charges", "method": {"name": "r²SCAN+rVV10, with Bader's analysis of the density", "program": "our DFT code", "known_error": "In our tests on over 100 crystals, our DFT code's and VASP's mean charges of an element differed by 0.01 e in the median, and by about 0.3 e at most, in perchlorates, where our DFT code's match a calculation with all the electrons."}, "notes": ["A Bader charge is not an oxidation state: in a salt it's usually smaller, and in an alloy it also counts how the atoms share the space.", "Our own script averages the atoms' charges, and gives any maximum of the density on a bond between two like atoms of a non-metal or metalloid to those atoms.", "Electrons between the atoms, as in an electride, count as an atom's unless the density has a maximum there.", "The values leave out spin–orbit coupling."], "caution": "The crystal's structure or ground state is in some doubt; see the notes after the results.", "structure": {"cell": {"a": 4.956, "c": 9.223}, "sites": [["Ba", "2a", 0, 0, 0], ["Ag", "2c", "1/3", "2/3", 0.25], ["Bi", "2d", "1/3", "2/3", 0.75]], "relaxed_in": "r²SCAN+rVV10", "starting_structure": "a measured one from the Crystallography Open Database"}, "values": {"mean_charges_e": {"Ba": 1.32, "Ag": -0.36, "Bi": -0.96}, "mean_basin_volumes_Å3": {"Ba": 28.9, "Ag": 27.6, "Bi": 41.5}}, "ground_state": {"method": "r²SCAN+rVV10", "program": "our DFT code", "energy_above_hull_meV_per_atom": 0, "magnetic_order": "none"}, "notes_on_the_results": {"notes": ["The remaining notes are on the crystal's structure and ground state.", "The ground state's bands, in r²SCAN+rVV10, touch or overlap only slightly, and that functional can close a real gap."]}, "run_times": {"this_property": ["Our DFT code, r²SCAN+rVV10 single point with Bader charges (6 atoms, 600 k-points): 17 s on 4 vCPUs (Intel Xeon)."]}}